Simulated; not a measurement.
{"formula": "GeO2", "space_group": "C2/c", "property": "relaxed structure and formation energy", "method": {"name": "r²SCAN", "program": "dft", "known_error": "On oxides and halides in our tests, it missed measured formation enthalpies by 0.07 eV per atom and volumes by 1% on average. Its competing phases and elements may have used any of our builds. Put on one zero, their energies agreed within 0.13 meV per atom in nine of ten, but about one magnetic run in fifty ended in another state."}, "notes": ["A learned potential took the relaxation's first steps, and DFT finished it. No distortion of lower symmetry was looked for, except any that an order of spins or orbitals brings, so the crystal may be unstable against one.", "The hull is built from a list of measured and predicted phases of these elements, in the same method. Most of those were relaxed by a learned potential and then loosely by DFT, which in a few left the potential's cell as it was.", "A label such as O1 counts that element's sites, in the structure's order.", "The formation energy is relative to diamond Ge and O₂ molecules.", "The gap in r²SCAN is typically 20 to 30% too narrow, by our tests."], "structure": {"cell": {"a": 11.933, "b": 8.249, "c": 5.044, "beta": 112.31}, "sites": [["Ge", "8f", 0.1391, 0.1152, 0.8149], ["O", "4c", 0.25, 0.25, 0], ["O", "4e", 0, 0.7911, 0.25], ["O", "8f", 0.1525, 0.0711, 0.4895]], "relaxed_in": "r²SCAN", "before_relaxation": {"source": "a calculated one from the Alexandria database", "space_group": "C2/c", "cell": {"a": 12.091, "b": 8.304, "c": 5.134, "beta": 112.65}, "sites": [["Ge", "8f", 0.1386, 0.1152, 0.8181], ["O", "4c", 0.25, 0.25, 0], ["O", "4e", 0, 0.7876, 0.25], ["O", "8f", 0.1519, 0.0711, 0.4946]]}}, "values": {"formation_energy_eV_per_atom": -1.704, "energy_above_hull_meV_per_atom": 114, "cohesive_energy_eV_per_atom": 4.89, "band_gap_eV": 4.33, "gap_is_direct": false, "least_direct_gap_eV": 4.5, "density_g_per_cm3": 3.03, "volume_Å3_per_atom": 19.14, "magnetic_order": "none", "dimensions_of_bonding": 3, "is_polar": false, "nearest_neighbours_Å": {"Ge–O": 1.71}, "neighbours": {"Ge": "4 O (1 at 1.71 and 3 at 1.75 Å) [GeO₄ tetrahedron, angles 105 to 113°]", "O1": "2 Ge at 1.71 Å (180° apart)", "O2": "2 Ge at 1.75 Å (127° apart)", "O3": "2 Ge at 1.75 Å (129° apart)"}, "shortest_distances_of_other_pairs_Å": {"Ge–Ge": 3.13}, "lowest_mixture_of_other_formulas": [{"formula": "Ge7O16", "space_group": "P-43m", "share_of_atoms": 0.697, "formation_energy_eV_per_atom": -1.255, "structure_is_from": "the Materials Project"}, {"formula": "Ge2O3", "space_group": "R-3", "share_of_atoms": 0.303, "formation_energy_eV_per_atom": -1.557, "structure_is_from": "OQMD"}], "energy_above_that_mixture_meV_per_atom": -358}, "measured": ["Measured on GeO2 (rutile, P42/mnm): band gap 4.68 eV (10 K, optical absorption).", "Measured on GeO2 (rutile, P42/mnm): band gap 4.6 eV (single crystal, spectroscopic ellipsometry).", "Measured on GeO2 (phase not stated): cohesive energy 5.01 eV per atom (heats of formation).", "Measured on GeO2 (rutile, P42/mnm): cohesive energy 340.9 kcal/mol.", "Measured on GeO2 (phase not stated): density 4.25 g/cm³.", "Measured on GeO2 (phase not stated): density 4.3 g/cm³.", "Measured on GeO2 (α, tetragonal, P42/mnm): density 6.239 g/cm³ (293 K).", "Measured on GeO2 (P3121): formation enthalpy -550 kJ/mol, or -1.9 eV/atom (298 K, thermochemical tables).", "Measured on GeO2 (phase not stated): formation enthalpy -128.6 kcal/mol (298 K).", "Measured on GeO2 (phase not stated): formation enthalpy -580 kJ/mol (298 K).", "Measured on GeO2 (rutile, P42/mnm): optical gap 5.35 eV (direct-allowed transition).", "Measured on GeO2 (P42/mnm): volume 9.26 Å³/atom (diffraction).", "Measured on GeO2 (P42/mnm): volume 9.23 Å³/atom (diffraction)."], "notes_on_the_results": {"notes": ["Through its 4 O, Ge shares corners with 4 Ge (Ge–O–Ge 127 to 180°).", "The crystal lies 114 meV per atom above another structure of this formula, one from the Materials Project in space group P4_2/mnm. That structure has a formation energy of −1.818 eV per atom and 9.3 Å³ per atom, and is listed with 6 atoms in its primitive cell. On its own mesh of k-points, that structure's gap is 2.5 eV in r²SCAN.", "No moments survive from a start with parallel spins.", "The band gap is indirect, from the zone-boundary point k = (0.5, 0.5, −0.5) to Γ. The least direct gap lies at Γ. Here k is in the reciprocal axes of the conventional cell."]}, "run_times": {"relaxation_and_ground_state": ["The learned potential PET-MAD, first guess at the structure, which DFT may not use (12 atoms): 13 s on 4 vCPUs (AMD EPYC).", "r²SCAN single point, 2 runs (12 atoms): 11 s (168 k-points) and 12 s (45 k-points, spin-polarised) on 4 vCPUs (AMD EPYC).", "r²SCAN relaxation (12 atoms, 45 k-points, 6 steps): 14 s on 4 vCPUs (AMD EPYC).", "r²SCAN single point with band energies (12 atoms, 36 k-points, bands at 79 k-points): 6 s on 16 vCPUs (AMD EPYC).", "r²SCAN single point with band energies (12 atoms, 36 k-points, bands at 18 k-points): 6 s on 4 vCPUs (AMD EPYC).", "Together these used 5.3 vCPU-minutes."]}}